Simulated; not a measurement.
{"formula": "Zn2SeS", "space_group": "P3m1", "property": "point defect", "of": {"defect": "Li on Zn's site", "site": ["Zn", "1a", 0, 0, 0]}, "method": {"name": "r²SCAN supercell at one k-point, searched from several starting structures in PBEsol, corrected for its size, and set against HSE06's band edges", "program": "VASP 6.6.1, with our DFT code for the band edges and the permittivity, and pydefect 0.10.1 for the correction", "known_error": "Twenty-four acceptors' levels were 0.26 eV from measured ones on average, and mostly too deep; formation energies were 0.5 eV off for Schottky and Frenkel pairs, nearly all in halides, and a like calculation of neutral oxygen vacancies was 0.8 eV off."}, "notes": ["Charges from +1 to −1 were calculated, in a supercell of 48 atoms whose images lie 10.1 Å apart. There, at one mean-value k-point, away from Γ, VASP relaxed nine defect structures with PBEsol, and then, with r²SCAN, the best at each charge that the defect held. A relaxation stops, often at its first step in the second functional, once it is predicted to gain under 4 meV more in the first or 8 meV in the second, and that gain is counted. One that runs out of steps may have up to 50 meV left. The size correction (after Kumagai and Oba) uses a static permittivity of 8.7 to 9.2 by axis. Of two sites it is on the one that is lowest at a charge of −1, by 0.28 eV in PBEsol. Its other charges were started only there, and on another site its levels may differ.", "The remaining notes are on the crystal's structure and ground state.", "The gap in r²SCAN is typically 20 to 30% too narrow, by our tests."], "caution": "Some of these results are doubtful; see the notes after them.", "structure": {"cell": {"a": 3.903, "c": 6.411}, "sites": [["Zn", "1a", 0, 0, 0], ["Zn", "1b", "1/3", "2/3", 0.4775], ["Se", "1a", 0, 0, 0.6166], ["S", "1b", "1/3", "2/3", 0.1136]], "relaxed_in": "r²SCAN", "starting_structure": "a calculated one from the Open Quantum Materials Database"}, "values": {"host_band_gap_eV": 2.66, "stable_charges": [0, -1], "transition_levels": [{"charges": "0/-1", "above_valence_band_eV": 0.13, "below_conduction_band_eV": 2.53, "kind": "shallow acceptor"}], "formation_energy_with_fermi_level_at_valence_band_top_eV": {"+1": 1.65, "0": 0.9, "-1": 1.02}, "formation_energy_with_fermi_level_in_mid_gap_eV": -0.3, "growth_for_these_energies": {"favours_the_defect": "most", "chemical_potentials_from_elements_at_0_K_eV": {"Li": -2.14, "Zn": -1.7}, "in_equilibrium_with": ["the phases into which the crystal would decompose, in its place", "elemental Se", "solid ZnS from the Materials Project", "solid Li₂Se from the Materials Project"]}}, "ground_state": {"method": "r²SCAN", "program": "our DFT code", "energy_above_hull_meV_per_atom": 16, "magnetic_order": "none"}, "notes_on_the_results": {"notes": ["Aligned by the mean electrostatic potential, HSE06's valence-band top lies 0.36 eV below r²SCAN's, and its conduction-band bottom 0.21 eV above r²SCAN's, whose gap is 2.08 eV with the supercell's settings. Unless it is said below, a deep level stays put while those edges move, so its depth changes by that edge's shift.", "The level (0/−1) is shallow: no deeper state of its hole was found by a search that began in PBEsol, and a hydrogen-like model with a calculated band mass of 0.75 free-electron masses binds it by roughly 0.13 eV. No positive state was found to be stable in the gap (though the crossing (+1/−1) lies only 0.31 eV inside the valence band).", "At a charge of −1, it has 3 S at 2.41 to 2.44 Å and 1 Se at 2.51 Å, where Zn had 3 S at 2.37 Å and 1 Se at 2.46 Å.", "At a charge of +1 it or the atoms near it can rearrange, but the best such structure that was found misses being stable by 0.76 eV where it comes nearest: it has 3 S at 2.28 to 2.40 Å and 1 Se at 2.39 Å, where Zn had 3 S at 2.37 Å and 1 Se at 2.46 Å, and lies 0.4 Å off the site, and 2 S atoms have moved 1.0 Å off their sites.", "These energies put the crystal 16 meV per atom above its competing phases of other formulas, which is within the functional's error, so it is taken as level with them, which narrows the chemical potentials' range or fixes them.", "With the Fermi level less than 1.63 eV below the conduction-band bottom its energy is below zero, so it would form until it had pushed the Fermi level back.", "Only the nearest neighbours are listed, so longer bonds may be left out. HSE06 often makes so wide a gap too narrow, by a few tenths of an eV or, in the widest, by over 2 eV, so levels may lie further from one edge or both than is given, and one just inside the true gap may be missed. The edges' error also passes into the formation energies of charged states, and of those with a shallow or localised carrier.", "The remaining notes are on the crystal's structure and ground state.", "Another structure of this formula, one from the Materials Project in space group P-4m2, lies 6 meV per atom below the crystal."]}, "run_times": {"this_property": ["Our DFT code, r²SCAN single point (4 atoms, 144 k-points): 4 s on 4 vCPUs (AMD EPYC).", "Our DFT code, HSE06 single point (4 atoms, 144 k-points): 11 s on 16 vCPUs (AMD EPYC).", "Our DFT code, r²SCAN single point with band energies (4 atoms, 288 k-points, bands at 4 k-points): 7 s on 4 vCPUs (AMD EPYC).", "Our DFT code, r²SCAN DFPT Γ-point phonons, permittivity and Born charges with their ground state (4 atoms, 240 k-points, further k-points of its own for the field's response): 36 s on 4 vCPUs (AMD EPYC).", "pydefect, finite-size charge corrections, 8 runs: 2 to 3 s each on 4 vCPUs (AMD EPYC), summing to 22 s.", "Its runs, timed or not, include those on the perfect crystal, and any on an element, but not those behind its hull of competing phases."]}}